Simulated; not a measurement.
{"formula": "CrGeON", "space_group": "P4/mmm", "property": "Bader charges", "method": {"name": "r²SCAN, with Bader's analysis of the density", "program": "our DFT code", "known_error": "In our tests on over 100 crystals, our DFT code's and VASP's mean charges of an element differed by 0.01 e in the median, and by about 0.3 e at most, in perchlorates, where our DFT code's match a calculation with all the electrons."}, "notes": ["A Bader charge is not an oxidation state: in a salt it's usually smaller, and in an alloy it also counts how the atoms share the space.", "Our own script averages the atoms' charges, and gives any maximum of the density on a bond between two like atoms of a non-metal or metalloid to those atoms.", "Electrons between the atoms, as in an electride, count as an atom's unless the density has a maximum there.", "The remaining notes are on the crystal's structure and ground state.", "r²SCAN can give a metal moments that are too large, or that the real one lacks, and can choose the wrong order."], "caution": "The crystal's structure or ground state is in some doubt; see the notes after the results.", "structure": {"cell": {"a": 3.144, "c": 4.319}, "sites": [["Cr", "1a", 0, 0, 0], ["Ge", "1d", 0.5, 0.5, 0.5], ["O", "1c", 0.5, 0.5, 0], ["N", "1b", 0, 0, 0.5]], "relaxed_in": "r²SCAN", "starting_structure": "a calculated one from the Open Quantum Materials Database"}, "values": {"mean_charges_e": {"Cr": 1.46, "Ge": 1.42, "O": -1.36, "N": -1.52}, "mean_basin_volumes_Å3": {"Cr": 9.4, "Ge": 10.5, "O": 11.1, "N": 11.8}}, "ground_state": {"method": "r²SCAN", "program": "our DFT code", "energy_above_hull_meV_per_atom": 745, "magnetic_order": "antiferromagnetic"}, "notes_on_the_results": {"notes": ["The remaining notes are on the crystal's structure and ground state.", "The crystal's relaxation moved far from the starting structure."]}, "run_times": {"this_property": ["Our DFT code, r²SCAN single point with Bader charges (8 atoms, 3,200 k-points, spin-polarised): 18 s on 16 vCPUs (AMD EPYC)."]}}